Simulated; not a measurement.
{"fragment": "RuO(OH)", "formula": "RuHO2", "face": "Ru(0001)", "about": "Part of a network of reactions for the thermal atomic layer deposition of Ru on itself. The slab was cut from the crystal at rev-vdW-DF2's lattice (a = 2.711, c = 4.276 Å), and is 6.4 Å thick, with its lowest 50% of atoms held. In rev-vdW-DF2's tests of this slab with Cl, CO and an adatom, a finer k-mesh than the energies' moved an energy of adsorption by up to 0.01 eV (0.5%), a wider cell (where the site was the same) by 0.01 eV (0.6%), and more held layers by 0.07 eV (3.3%), where the percentages are of those energies' mean size.", "method": "Plane-wave PAW DFT. rev-vdW-DF2 made the structures and vibrations, from starts that learned potentials proposed, and r²SCAN+rVV10, optB88-vdW and RPBE are single points on those structures. optB88-vdW is close kin to rev-vdW-DF2, so their agreement shows little, and RPBE has no dispersion, so it binds large fragments too weakly. A star marks what is adsorbed. Each fragment is alone in its cell on a clean face, where a film that grows is crowded and rough. Energies are electronic, with no zero-point energy unless they say so. The slab is Ru64, with its lowest 32 atoms held, in a cell of 1.02 nm² by 22.5 Å, with a dipole correction. Its k-mesh is 2×2 shifted for structures and 3×3 shifted for energies, which are extrapolated from a Gaussian smearing of 0.2 eV. Each energy had a search for lower electronic states. rev-vdW-DF2's also tested for a magnet, and the other methods have spin only where it found one. Free molecules and solids were relaxed in rev-vdW-DF2 too, in cells and meshes of their own, and each method has one cutoff for them and the slab. Atoms count as bonded within 1.22 times the sum of their covalent radii plus 0.1 Å, and hollows of different stacking aren't told apart. Wavenumbers are with the slab held still, so by the reduced mass the stretch of a bond to one of its atoms is too low, by up to about half where that atom is much the lighter.", "search": "The learned potential PET-MAD relaxed 48 starts, which were made by docking it at random sites. It then tried 32 changes to the lowest. Another learned potential relaxed 96 more starts. DFT relaxed 4 of the proposed structures.", "known_errors": ["Against 9 binding energies of H, O and small molecules on Ru, Rh and Ir, derived from measurements, the mean absolute error was 0.33 eV (29% of the mean size) in rev-vdW-DF2, 0.49 (43%) in r²SCAN+rVV10, 0.33 (29%) in optB88-vdW and 0.29 (25%) in RPBE. In rev-vdW-DF2, all of them were too strong. RPBE's error is mostly that of NH₃ and two alkanes, which it binds too weakly or not at all. In rev-vdW-DF2, 7 differences between them of over 0.2 eV (0.61 on average) were 25% off, and 100% had the right sign. So rev-vdW-DF2 missed our pass mark (0.2 eV and 25%, with differences under 50% off and 85% right in sign). Trends between faces are barely tested. No measured case had a halogen, a precursor or a large ligand, or was on Mo or a compound.", "In all 26 whole reactions that were checked against tabulated enthalpies (of metal halides, carbonyls and RuO₄), all four methods put the way from the gaseous precursor to the film too far uphill, by a mean 1.6 to 1.9 eV a molecule (47% to 57% of the mean size). Their spread doesn't show this error, and how it's shared among the steps is unknown.", "A random 75 early fragments were searched again, about three times as hard and from another seed. In rev-vdW-DF2 that found a state over 0.1 eV lower (3% of a mean formation energy) in 6 of them, by at most 0.8 eV. The larger ones among them had had about 50 to 65 starts on PET-MAD, where later ones have 112."], "first_starts_that_became_something_else_on_PET-MAD": {"Ru(OH)* + O*": 2, "RuO* + OH*": 1}, "formation_energy_eV": {"reaction": "Ru(solid) + 2 H2O(g) → RuO(OH)* + 1.5 H2(g)", "rev-vdW-DF2": 0.42, "r²SCAN+rVV10": 0.33, "optB88-vdW": 0.24, "RPBE": 1.09, "range": "0.85 eV, 163% of their mean size (0.18 eV without RPBE)", "signs": "agree"}, "in_rev-vdW-DF2": {"bonded": "Ru to 4 Ru; O to 1 Ru (×2)", "bonds_to_the_slab_Å": {"Ru1–Ru(s)": [2.35, 2.36, 2.74, 3.09], "O2–Ru(s)": [2.19], "O4–Ru(s)": [1.96]}, "own_bonds_Å": {"Ru1–O2": 2.06, "O2–H3": 0.98, "Ru1–O4": 1.85}, "bader_charge_e": -0.67, "bader_charges_e": {"Ru1": 0.64, "O2": -1.05, "H3": 0.55, "O4": -0.81}, "work_function_eV": {"clean": 5.3, "with_it": 5.1}, "d_band_centre_of_the_bonded_atoms_when_clean_eV": -1.46, "largest_move_of_a_slab_atom_Å": 0.19, "wavenumbers_cm-1": "94 112 145 187 212 249 382 449 596 633 766 3588", "poses_and_their_eV_above_it_on_the_structures_mesh": [["Ru to 4 Ru; O to 1 Ru (×2)", 0.0], ["Ru to 3 Ru; O to 1 Ru", 0.09], ["Ru to 3 Ru; O to 2 Ru", 0.1], ["Ru to 3 Ru; O to 1 Ru; O to 2 Ru", 0.12]], "structure_Å": "Ru1 0.00 0.00 1.79; O2 -0.03 -2.02 2.21; H3 0.81 -2.34 2.58; O4 -0.05 1.83 2.07; Ru(s) 0.00 -2.58 0.09; Ru(s) -1.53 -0.31 0.03; Ru(s) 1.53 -0.30 0.02; Ru(s) 0.00 2.18 0.14"}, "run_times": ["a search for a fragment's poses with the learned potential PET-MAD (68 atoms): 153 s on 16 vCPUs (AMD EPYC).", "relaxations with a learned potential, and not DFT (68 atoms): 12 s on one shared H100.", "rev-vdW-DF2 relaxation of a slab, 5 runs (64 to 68 atoms): 29 to 126 s each on 16 vCPUs (AMD EPYC).", "rev-vdW-DF2 single point on a slab, with a search for lower electronic states, 4 runs (64 to 68 atoms): 16 to 310 s each on 16 vCPUs (AMD EPYC).", "r²SCAN+rVV10 single point on a slab, with a search for lower electronic states, 2 runs (64 to 68 atoms): 114 to 130 s each on 16 vCPUs (AMD EPYC).", "optB88-vdW single point on a slab, with a search for lower electronic states, 2 runs (64 to 68 atoms): 32 to 34 s each on 16 vCPUs (AMD EPYC).", "RPBE single point on a slab, with a search for lower electronic states, 2 runs (64 to 68 atoms): 24 to 28 s each on 16 vCPUs (AMD EPYC).", "rev-vdW-DF2 force constants of an adsorbate by finite differences in the DFT code (68 atoms): 223 s on 16 vCPUs (AMD EPYC)."]}